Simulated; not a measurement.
{"what": "The passage of one Co atom through monolayer 1H-MoSe₂ with a vacancy of one Mo and three of its Se neighbours (cut from the upper face).", "series": ["Metals through monolayer 1H-MoSe₂ with a vacancy of one Mo and three of its Se neighbours (cut from the upper face) (the metal changes)", "Co through openings in monolayer 1H-MoSe₂ (the opening changes)"], "method": "Plane-wave PAW DFT in our DFT code, with a smooth cutoff about 510 eV, Gaussian smearing of 0.01 eV, a dipole correction and a search for lower electronic states at each minimum and top. Structures, and every value that names no other method, are from r²SCAN+rVV10 on Γ alone, at its own lattice constant. The values of HSE06+rVV10, rev-vdW-DF2, RPBE are single points at those structures, and not their own minima or saddles. HSE06's rVV10 has our DFT code's own fitted damping. RPBE has no dispersion. Each value under energies includes the change that r²SCAN+rVV10 gave on a Γ-centred 3×3 k-mesh. The periodic cell is neutral, with one guest, and the sheet free-standing, with no substrate, metal film or field. Energies are static, with no zero-point or thermal terms, and with collinear spin and no spin–orbit coupling.", "search": "The learned potential PET-MAD-S 1.6 proposed the structures: it dropped the atom on up to ten spots of each face (or of one, where they're alike) and put it at 16 random places in the sheet, all within 2.5 Å of the defect's middle, and relaxed 1 way through, of which 1 had its minima relaxed in DFT. The minima and tops given here were then relaxed in r²SCAN+rVV10, with every atom free and the cell fixed, the tops by a climbing elastic band. The atom was also dropped into the widest channel in r²SCAN+rVV10 itself. The path is the lowest over all those hops, which may be joined through copies by symmetry. Hops that looked far lower than the highest weren't climbed. No path was tried on which the atom stays behind in place of one of the sheet's, so a lower route may exist. The landings and the path were chosen on the coarser k-mesh. In choosing the deepest minimum, three more within 0.15 eV of the lowest were also compared on the finer one.", "lab_check": "The barriers are unchecked, as we found no measured one for a metal's passage through a known opening. Against related measurements, mostly on supported sheets or bulk crystals, r²SCAN+rVV10 missed two of our marks. Taking a top under the free atom's energy plus 0.3 eV as passable, it gave 4 of 5 reported outcomes (3 of them inferred with DFT's help), but not the only one that was blocked, Au at bilayer silica. For K on graphene it gave a binding 46% (0.46 eV) stronger, and a height just over 7% lower, than those on graphite, against marks of 25% and 7%. It met our marks on 6 bond lengths in graphene's holes (1.2% off on average; 4 are EXAFS fits of N-doped carbon powders) and on adatoms' sites and magnetism (5 of 6 right, but not Co's site).", "known_errors": "The search can miss a lower path or minimum. A second one, with other random starts and twice the effort, moved 5 of 58 random cases' barriers by over 0.1 eV: one down by 0.4 eV (53%), and four up by 8 to 14%. Another learned potential led DFT to a barrier over 0.1 eV lower in 2 of 27 (by 4 to 5%), and to such a deeper minimum in 1 of 28 (by 7% of its binding). Cells about twice as large moved 10 barriers by 0.05 eV on average (1.5% of their mean, but 45% of the smallest), and their binding energies by up to 7%, though the cases that depend most on the k-mesh weren't among them. In 4 cases VASP, on the same structures, differed by up to 0.02 eV in the barrier (at most 8%) and up to 0.13 eV in the binding energy (29% of that one).", "definitions": "A minimum counts if the guest has pulled none of the sheet's atoms from its place and lies within 3.3 Å of the defect's axis, or else only where no other was found. A landing is the lowest such one that an atom dropped from that side relaxed into, which can lie within the sheet, or at which the proposed paths stopped at over 2.2 Å from the middle on that side, if the way from there has the same top. A barrier is the path's top over that landing, so it leaves out the energy to get away again afterwards. The binding energy is the free atom's and the empty sheet's, less that of the deepest minimum that counts, which needn't lie on the path. A height is over the sheet's middle plane, as that lies about the atom. The solid metal is hcp Co.", "empty_sheet": {"cell": "Mo26Se51", "unstrained_lattice_constant_A": 3.304, "faces_are_alike": false, "widest_straight_channel_radius_to_the_nuclei_A": 1.8, "cell_moment_muB": {"r²SCAN+rVV10": 0.0, "HSE06+rVV10": 0.0, "rev-vdW-DF2": 0.0, "RPBE": 0.0}, "highest_filled_and_lowest_empty_level_from_the_upper_vacuum_eV": {"r²SCAN+rVV10": [-5.38, -4.5], "HSE06+rVV10": [-5.7, -4.41]}, "about": "This is the lowest form that was found from starts near the plain cut. One whose atoms have hopped to other sites could be lower.", "largest_move_as_the_opening_relaxed_A": 2.61, "rebuilt": "Its lowest form that was found, which is used here, has moved one Se from a height of -1.7 to 0.9 Å."}, "free_atom_moment_muB": {"r²SCAN+rVV10": 3.0, "HSE06+rVV10": 3.0, "rev-vdW-DF2": 3.0, "RPBE": 3.0}, "outcome": "From above the atom relaxes as far as it does from below, so no barrier was found on the way in. What holds it back is the depth of its minimum. Another drop stopped further out, at a height of 2.5 Å and 2.2 eV higher in r²SCAN+rVV10, and the hop in from there wasn't climbed. From below, another drop stopped further out, at a height of -0.5 Å and 0.1 eV higher in r²SCAN+rVV10, and the hop in from there wasn't climbed. In r²SCAN+rVV10 the opening holds the atom 2.9 eV more tightly than the perfect sheet does, so getting away costs more than passing.", "energies": {"barrier_from_above_eV": {"r²SCAN+rVV10": 0.0}, "barrier_from_below_eV": {"r²SCAN+rVV10": 0.0}, "binding_energy_eV": {"r²SCAN+rVV10": 4.94, "HSE06+rVV10": 3.89, "rev-vdW-DF2": 5.34, "RPBE": 4.52}, "deepest_minimum_over_the_solid_metal_eV": {"r²SCAN+rVV10": -0.05}, "deepest_minimum_over_an_adatom_on_the_perfect_sheet_eV": {"r²SCAN+rVV10": -2.94, "HSE06+rVV10": -2.77, "rev-vdW-DF2": -3.01, "RPBE": -2.94}}, "agreement": {"binding_energy": "The 4 functionals span 1.45 eV (29% of r²SCAN+rVV10's value), and agree on the sign."}, "landing_from_above": {"height_A": 0.26, "nearest_neighbours_A": {"Se": [2.36, 2.36, 2.42, 2.54], "Mo": [2.53, 2.53]}, "guest_hirshfeld_moment_muB": 1.29, "guest_bader_charge_e": 0.3, "largest_move_of_a_sheet_atom_A": 0.35, "cell_moment_muB": {"r²SCAN+rVV10": 1.0, "HSE06+rVV10": 1.0, "rev-vdW-DF2": 1.0, "RPBE": 1.0}, "highest_filled_and_lowest_empty_level_from_the_upper_vacuum_eV": {"r²SCAN+rVV10": [-5.18, -4.58], "HSE06+rVV10": [-5.33, -4.47]}}, "structures": {"about": "Cartesian positions in Å, from r²SCAN+rVV10, of the guest and of 24 of the sheet's atoms about its way.", "cell": [[14.866, 8.583, 0.0], [-14.866, 8.583, 0.0], [0.0, 0.0, 17.0]], "empty": ["Mo 3.38 0.04 -0.09", "Se 4.93 -0.96 1.61", "Se 4.98 -0.91 -1.74", "Se -3.30 1.85 1.64", "Se -3.29 1.95 -1.73", "Se 1.49 -0.78 -1.33", "Mo -1.69 2.83 -0.02", "Se 0.00 1.38 0.90", "Mo 1.69 2.83 -0.02", "Se 3.30 1.85 1.64", "Se 3.29 1.95 -1.73", "Mo 0.00 -5.68 -0.05", "Mo -1.67 -2.89 -0.21", "Se 0.00 -3.60 1.54", "Se 0.00 -3.84 -1.81", "Mo 1.67 -2.88 -0.21", "Se 3.24 -3.75 1.56", "Se 3.32 -3.85 -1.78", "Se -3.24 -3.75 1.56", "Se -3.32 -3.85 -1.78", "Se -4.93 -0.96 1.61", "Se -4.98 -0.91 -1.74", "Mo -3.38 0.04 -0.09", "Se -1.49 -0.77 -1.32"], "landing_from_above": ["Co 0.00 -1.10 0.17", "Mo 3.31 0.01 -0.11", "Se 4.89 -0.98 1.60", "Se 4.96 -0.91 -1.74", "Se -3.28 1.81 1.65", "Se -3.27 1.93 -1.71", "Se 1.54 -0.83 -1.59", "Mo -1.69 2.79 0.00", "Se 0.00 1.24 0.79", "Mo 1.69 2.80 0.00", "Se 3.28 1.81 1.65", "Se 3.27 1.93 -1.71", "Mo 0.00 -5.61 -0.04", "Mo -1.76 -2.87 -0.24", "Se 0.00 -3.25 1.54", "Se 0.00 -3.83 -1.82", "Mo 1.76 -2.87 -0.24", "Se 3.26 -3.74 1.55", "Se 3.38 -3.86 -1.84", "Se -3.26 -3.74 1.55", "Se -3.38 -3.86 -1.84", "Se -4.89 -0.98 1.60", "Se -4.96 -0.91 -1.73", "Mo -3.31 0.01 -0.10", "Se -1.54 -0.83 -1.59"]}, "run_times": ["relaxation with r²SCAN+rVV10 in our DFT code (3 atoms): 7 s on 8 vCPUs (AMD EPYC).", "starting structures, relaxed by the learned potential PET-MAD-S 1.6 (77 atoms): 65 s on 4 vCPUs (AMD EPYC).", "r²SCAN+rVV10 relaxations in our DFT code, with searches for lower electronic states, 35 runs (77 to 78 atoms): 201 to 2,940 s each on 16 vCPUs (AMD EPYC, Intel Xeon).", "a search for resting places and paths, by the learned potential PET-MAD-S 1.6 (78 atoms): 292 s on 8 vCPUs (AMD EPYC).", "single points in our DFT code, with searches for lower electronic states, by r²SCAN+rVV10, rev-vdW-DF2, RPBE, 7 runs (1 to 78 atoms): 174 to 1,807 s each on 16 vCPUs (AMD EPYC, Intel Xeon 6975P-C).", "HSE06+rVV10 single point in our DFT code, started from r²SCAN+rVV10's, with searches for lower electronic states, 3 runs (1 to 78 atoms): 36 to 164 s each on one H200.", "HSE06+rVV10 single point in our DFT code, started from r²SCAN+rVV10's, with searches for lower electronic states (77 atoms): 6,374 s on 16 vCPUs (AMD EPYC).", "r²SCAN+rVV10 relaxation of the solid metal in our DFT code (2 atoms): 12 s on 8 vCPUs (AMD EPYC)."]}